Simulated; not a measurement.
{"property": "energy of a planar fault", "host": "Ir3Ta", "host_structure": "L1₂", "fault": "complex stacking fault on (1 1 1), with a shift of 1/6[1 1 -2]", "series": ["The complex stacking fault on (1 1 1), with a shift of 1/6[1 1 -2] in L1₂ crystals", "Planar faults in L1₂ Ir3Ta"], "definition": "The energy is the excess over the perfect crystal, for each unit of the fault's area.", "method": "r²SCAN, with plane waves and PAW, in a periodic cell of 44 atoms with no vacuum, and one fault in its 25 Å. The learned potential PET-MAD relaxed 4 shaken starts, and 4 in cells doubled in the plane. r²SCAN relaxed the ideal structure, the potential's lowest and a shake of the best, with the atoms and the cell's third vector free. No atom was added or removed. The plane waves faded out smoothly about a cutoff of 570 eV, with Gaussian smearing of 0.2 eV, and energies are taken to zero width. It was relaxed on 8×8×2 (generalised) k-points, and its energy is on 15×15×4 (generalised). The DFT code's search for lower electronic states ran on each final structure, on the coarser mesh, and included magnetic ones. PBEsol, RPBE and LDA repeated it as single points on r²SCAN's structures, at 330, 330 and 330 eV. The structures were scaled by 0.996 for PBEsol, 1.010 for RPBE and 0.991 for LDA, which brings the pure host to that functional's own volume. There is no spin–orbit coupling, and no vibration or temperature. Neighbours are listed out to 3.36 Å, or to 1.22 times the nearest one's distance if that is more.", "known_errors": "This method missed its check against measurements. On 15 faults in eight ordered metals the median error was 41% (57 mJ/m²), 13 were too high, seven of them twofold or more, and only 52 of 75 pairs were in the right order. Cells half as long again moved 14 faults' energies by 1.2 mJ/m² (0.5%) on average, and at most by 9 (2.5%). A search with about three times the starts changed none of 19 boundaries drawn at random. A metal's expansion is an estimate, corrected by the finer mesh's stress and a guessed stiffness, and can differ by 0.05 Å from its relaxed structure's.", "fault_energy_mJ_per_m2": {"r2SCAN": 908, "PBEsol": 834, "RPBE": 778, "LDA": 848}, "agreement": "The methods agree on the sign. They span 130, or 15% of their mean size.", "at_the_fault_r2SCAN": {"energy_for_each_cell_of_the_plane_meV": 1492.9, "area_of_that_cell_ang2": 26.33, "on_the_coarser_mesh_mJ_per_m2": 922, "expansion_along_the_normal_ang": 0.01, "nearest_inequivalent_atoms": [{"element": "Ir", "height_ang": -3.34, "neighbours_ang": "1 Ta at 2.683, 1 Ir at 2.733, 1 Ir at 2.747, 1 Ta at 2.748, 2 Ir at 2.756, 1 Ir at 2.759, 1 Ta at 2.766, 1 Ir at 2.768, 1 Ta at 2.775, 1 Ir at 2.776, 1 Ir at 2.782", "bader_charge_e": -0.6}, {"element": "Ir", "height_ang": -3.34, "neighbours_ang": "1 Ta at 2.697, 2 Ir at 2.741, 4 Ir at 2.748, 2 Ta at 2.757, 2 Ir at 2.768, 1 Ta at 2.788", "bader_charge_e": -0.58}, {"element": "Ta", "height_ang": -3.32, "neighbours_ang": "2 Ir at 2.722, 3 Ir at 2.749, 2 Ir at 2.757, 2 Ir at 2.766, 3 Ir at 2.776", "bader_charge_e": 1.8}, {"element": "Ta", "height_ang": -1.18, "neighbours_ang": "2 Ir at 2.683, 1 Ir at 2.697, 2 Ir at 2.745, 2 Ir at 2.760, 2 Ir at 2.771, 2 Ir at 2.797, 1 Ta at 3.017", "bader_charge_e": 1.72}, {"element": "Ir", "height_ang": -1.11, "neighbours_ang": "1 Ir at 2.719, 1 Ta at 2.722, 1 Ir at 2.735, 1 Ir at 2.741, 1 Ta at 2.745, 1 Ir at 2.747, 1 Ir at 2.757, 1 Ir at 2.768, 1 Ta at 2.771, 1 Ir at 2.780, 1 Ta at 2.797, 1 Ir at 2.881", "bader_charge_e": -0.64}, {"element": "Ir", "height_ang": -1.07, "neighbours_ang": "2 Ir at 2.719, 2 Ir at 2.735, 1 Ta at 2.750, 2 Ta at 2.760, 4 Ir at 2.778, 1 Ir at 2.782", "bader_charge_e": -0.44}, {"element": "Ir", "height_ang": 1.18, "neighbours_ang": "1 Ir at 2.719, 1 Ta at 2.722, 1 Ir at 2.735, 1 Ir at 2.741, 1 Ta at 2.745, 1 Ir at 2.747, 1 Ir at 2.757, 1 Ir at 2.768, 1 Ta at 2.771, 1 Ir at 2.780, 1 Ta at 2.797, 1 Ir at 2.881", "bader_charge_e": -0.64}, {"element": "Ta", "height_ang": 3.39, "neighbours_ang": "2 Ir at 2.722, 3 Ir at 2.749, 2 Ir at 2.757, 2 Ir at 2.766, 3 Ir at 2.776", "bader_charge_e": 1.8}, {"element": "Ir", "height_ang": 3.41, "neighbours_ang": "1 Ta at 2.697, 2 Ir at 2.741, 4 Ir at 2.748, 2 Ta at 2.757, 2 Ir at 2.768, 1 Ta at 2.788", "bader_charge_e": -0.58}, {"element": "Ir", "height_ang": 3.42, "neighbours_ang": "1 Ta at 2.683, 1 Ir at 2.733, 1 Ir at 2.747, 1 Ta at 2.748, 2 Ir at 2.756, 1 Ir at 2.759, 1 Ta at 2.766, 1 Ir at 2.768, 1 Ta at 2.775, 1 Ir at 2.776, 1 Ir at 2.782", "bader_charge_e": -0.6}]}, "starts_on_the_coarser_mesh_r2SCAN": [{"start": "the ideal structure", "atoms": 44, "energy_mJ_per_m2": 922, "sideways_move_from_the_ideal_ang": 0.14, "ended": "as the one given"}, {"start": "the potential's lowest", "atoms": 44, "energy_mJ_per_m2": 922, "sideways_move_from_the_ideal_ang": 0.14}, {"start": "a shake of the best", "atoms": 44, "energy_mJ_per_m2": 922, "sideways_move_from_the_ideal_ang": 0.14}], "perfect_crystal_r2SCAN": {"space_group": "Pm-3m (221)", "unstrained_cell_to_which_the_indices_refer": {"a_ang": 3.899, "b_ang": 3.899, "c_ang": 3.899, "alpha": 90.0, "beta": 90.0, "gamma": 90.0}, "bulk_modulus_at_fixed_shape_and_sites_GPa": 349, "atoms": [{"element": "Ir", "neighbours_ang": "8 Ir at 2.757, 4 Ta at 2.757", "bader_charge_e": -0.6}, {"element": "Ta", "neighbours_ang": "12 Ir at 2.757", "bader_charge_e": 1.8}]}, "structure_r2SCAN": {"space_group": "C2/m (12)", "cell_ang": [[5.514, 0.0, 0.0], [2.757, 4.775, 0.0], [-1.262, 2.455, 24.77]], "atoms_ang": ["Ir 4.071 3.942 1.133", "Ir 5.449 1.555 1.133", "Ir 6.828 3.942 1.133", "Ta 2.693 1.555 1.127", "Ir 4.071 0.760 3.386", "Ir 2.693 3.146 3.386", "Ir 1.314 0.759 3.386", "Ta 5.451 3.147 3.388", "Ir 1.318 2.355 5.638", "Ir 5.456 4.740 5.638", "Ir 4.073 2.352 5.642", "Ta 2.692 4.738 5.608", "Ir 4.071 3.956 7.886", "Ir 5.462 1.547 7.886", "Ir 6.817 3.936 7.888", "Ta 2.696 1.556 7.913", "Ir 6.820 5.523 10.123", "Ir 2.679 3.145 10.123", "Ir 4.085 5.542 10.164", "Ta 5.423 3.131 10.052", "Ir 0.062 1.634 12.409", "Ir 4.203 4.013 12.409", "Ir 2.797 1.615 12.368", "Ta 1.459 4.026 12.480", "Ir 2.811 3.201 14.646", "Ir 6.935 5.610 14.646", "Ir 5.579 3.221 14.644", "Ta 4.186 5.601 14.619", "Ir 5.564 4.802 16.894", "Ir 1.426 2.417 16.894", "Ir 2.809 4.805 16.891", "Ta 4.190 2.419 16.924", "Ir 2.811 6.398 19.147", "Ir 4.189 4.012 19.147", "Ir 5.568 6.398 19.147", "Ta 1.431 4.010 19.144", "Ir 2.811 3.215 21.399", "Ir 1.433 5.602 21.399", "Ir 0.054 3.215 21.399", "Ta 4.189 5.602 21.406", "Ir 5.567 4.806 23.651", "Ir 1.432 2.418 23.651", "Ir 2.810 4.806 23.651", "Ta 4.189 2.418 23.651"]}, "run_times": ["r²SCAN relaxation of the perfect crystal, in the DFT code (4 atoms): 40 s on 8 vCPUs (AMD EPYC).", "a search of a boundary's structures on the learned potential PET-MAD (44 atoms): 43 s on 16 vCPUs (AMD EPYC).", "r²SCAN relaxation of a fault, with single points of it and of the perfect crystal, in the DFT code (44 atoms): 9,779 s on 16 vCPUs (Intel Xeon).", "PBEsol search for the perfect crystal's volume, in the DFT code (4 atoms): 6 s on 8 vCPUs (AMD EPYC).", "PBEsol single points on r²SCAN's structures, in the DFT code (44 atoms): 707 s on 16 vCPUs (Intel Xeon).", "RPBE search for the perfect crystal's volume, in the DFT code (4 atoms): 7 s on 8 vCPUs (AMD EPYC).", "RPBE single points on r²SCAN's structures, in the DFT code (44 atoms): 942 s on 16 vCPUs (Intel Xeon Platinum 8375C).", "LDA search for the perfect crystal's volume, in the DFT code (4 atoms): 5 s on 8 vCPUs (AMD EPYC).", "LDA single points on r²SCAN's structures, in the DFT code (44 atoms): 537 s on 16 vCPUs (AMD EPYC 9755)."]}